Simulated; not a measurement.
{"formula": "Na2TlPuBr8", "space_group": "P2/m", "property": "altermagnetism and spin splitting", "method": {"name": "r²SCAN+U (U = 1 eV on Pu)", "program": "dft", "known_error": "Its classing of a given order agreed with a second analysis for all 137 antiferromagnets in our tests, so it is as sure as the calculated order and structure."}, "notes": ["These values belong to the calculated collinear order, which may well not be the real one, and another order would have others.", "In the calculated order, spins are opposed in all of the Pu–Pu pairs at 6.65 Å and in none at 6.86 Å. The real crystal's pattern can be another.", "The values leave out spin–orbit coupling.", "The remaining notes are on the crystal's structure and ground state.", "The moments on plutonium are the spins alone, without the orbital moment, which opposes the spin and is usually as large or larger. The real moments on plutonium, and their order, may be quite different, or they may vanish. With five 5f electrons plutonium's real moment is about 1 μB at most, and with six it is zero, so a larger spin here doesn't mean a larger real moment.", "The ground state's two gaps alone don't show whether spin–orbit coupling has inverted the bands.", "With spin–orbit coupling a gap in r²SCAN+U is usually too narrow, unless the bands are inverted, so it needn't be nearer the real one than the gap without.", "r²SCAN+U can choose the wrong magnetic order, or give one to a crystal that really has none."], "caution": "The crystal's structure or ground state is in some doubt; see the notes after the results.", "structure": {"cell": {"a": 6.646, "b": 8.707, "c": 6.855, "beta": 93.52}, "sites": [["Na", "2i", 0, 0.25, 0], ["Tl", "1g", 0.5, 0, 0.5], ["Pu", "1h", 0.5, 0.5, 0.5], ["Br", "2m", 0.2571, 0, 0.1741], ["Br", "2n", 0.2403, 0.5, 0.159], ["Br", "4o", 0.2698, 0.2436, 0.6544]], "relaxed_in": "r²SCAN+U (U = 1 eV on Pu)", "starting_structure": "a calculated one from the Alexandria database"}, "values": {"is_altermagnet": false, "largest_spin_moment_within_a_sphere_μB": 4.79}, "ground_state": {"method": "r²SCAN+U", "program": "dft", "energy_above_hull_meV_per_atom": 31, "magnetic_order": "antiferromagnetic", "kind_of_order_is_decided_in_this_method": false}, "notes_on_the_results": {"notes": ["It isn't an altermagnet, since a translation takes one spin's atoms to the other's, which makes the two spins' bands the same at every k-point. None of the orders that were searched is one.", "The remaining notes are on the crystal's structure and ground state.", "The crystal's relaxation moved far from the starting structure.", "The magnetic order is undecided, since the lowest states are too close to rank with confidence."]}}